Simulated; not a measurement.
{"formula": "Ba3In(BO3)3", "space_group": "R-3", "property": "surface energy and band edges", "of": {"face": "(1 1 -2 0)", "termination": "half a plane of Ba2O2, with Ba at 0.73 Å beneath it as cut"}, "method": {"name": "r²SCAN on a slab, with HSE06 for the band edges that are marked so", "program": "dft", "known_error": "In our tests on ten faces, ionisation energies were on average 0.4 eV off in HSE06 and 0.8 in r²SCAN, and up to 1.1 and 1.7 too low (MgO), and seven faces' affinities 0.3 and 0.4 eV off on average, and up to 0.9 and 1.2; the surface energy is untested."}, "notes": ["The band edges are the crystal's own, and leave out the face's states in the gap.", "The cut leaves half of one plane on each side, and a face that ends in a whole plane can have very different values.", "The cut breaks 25.9 Ba–O (2.68 to 2.94 Å) bonds per nm², for the two new faces together.", "The slab is bare and stoichiometric. A learned potential (PET-OMat) chose its cut and starting positions, from which r²SCAN relaxed it, with its middle held. A reconstruction may have been missed.", "The remaining notes are on the crystal's structure and ground state.", "The gap in r²SCAN is typically 20 to 30% too narrow, by our tests."], "caution": "Some of these results are doubtful; see the notes after them.", "values": {"surface_energy_J_per_m2": 0.82, "ionisation_energy_eV": 3.79, "electron_affinity_eV": -0.58, "ionisation_energy_hse06_eV": 4.56, "electron_affinity_hse06_eV": -0.9, "filled_surface_states_above_valence_top_eV": 0.3, "tensile_surface_stress_averaged_over_directions_N_per_m": 0.6, "outer_atoms_move_out_from_slab_middle_A": {"O": -0.04, "Ba": -0.15}}, "structure": {"cell": {"a": 12.781, "c": 9.401}, "sites": [["Ba", "18f", 0.0388, 0.4701, 0.3055], ["In", "3a", 0, 0, 0], ["In", "3b", 0, 0, 0.5], ["B", "18f", 0.0553, 0.1864, 0.235], ["O", "18f", 0.0114, 0.2579, 0.1866], ["O", "18f", 0.032, 0.8834, 0.1451], ["O", "18f", 0.0496, 0.1621, 0.3799]], "relaxed_in": "r²SCAN", "starting_structure": "a calculated one from the Materials Project", "slab": {"atoms": 96, "thickness_A": 19.2, "surface_cell": {"a": 8.02, "b": 9.4, "gamma": 67.0}}}, "ground_state": {"method": "r²SCAN", "program": "dft", "energy_above_hull_meV_per_atom": 0, "magnetic_order": "none"}, "notes_on_the_results": {"notes": ["Relaxing moves Ba atoms by up to 1.4 Å, so the values are of a face that has rearranged, and may no longer end as it was cut.", "The slab's lowest empty level lies 1.0 eV below the crystal's conduction band. It isn't counted as a state of the face, since it is bound by under 0.7 eV, if at all, and so probably spreads into the vacuum."]}, "run_times": {"this_property": ["The learned potential PET-OMat, first guess at the structure, which DFT may not use (32 atoms): 16 s on 4 vCPUs (AMD EPYC).", "The learned potential PET-OMat, screening and relaxations of candidate slabs, 4 runs: from 4.6 min (at most 128 atoms, 1 face) to 14 min (at most 128 atoms, 13 faces) on 16 vCPUs, summing to 33 min.", "r²SCAN relaxation in a fixed cell, 6 runs (cell with vacuum): from 33 s (64 atoms, 4 k-points, 7 steps) to 3.6 min (192 atoms, 4 k-points, 7 steps) on 16 vCPUs (AMD EPYC), summing to 12 min.", "r²SCAN single point, 13 runs: from 21 s (64 atoms, 4 k-points, cell with vacuum) to 9.9 min (96 atoms, 49 k-points, cell with vacuum) on 16 vCPUs, summing to 22 min.", "r²SCAN single point, 3 runs (32 atoms): from 38 s to 69 s (both of those: 36 k-points) on 4 vCPUs (AMD EPYC), summing to 2.8 min.", "r²SCAN single point with band energies, 3 runs (cell with vacuum): from 85 s (96 atoms, 9 k-points, bands at 17 k-points) to 5.3 min (192 atoms, 6 k-points, bands at 17 k-points) on 16 vCPUs (AMD EPYC), summing to 10 min.", "r²SCAN single point with band energies (32 atoms, 3×3×3 k-mesh, bands at 1 k-point): 22 s on 4 vCPUs (AMD EPYC).", "HSE06 single point with band energies (32 atoms, 3×3×3 k-mesh, bands at 1 k-point): 42 s on 16 vCPUs (AMD EPYC).", "HSE06 single point (64 atoms, 4 k-points, cell with vacuum): 27 min on 16 vCPUs (AMD EPYC).", "HSE06 single point, 2 runs (128 atoms, 2 k-points, cell with vacuum): 31 min to 1.8 h each on 32 vCPUs.", "Together these used 103 vCPU-hours.", "These runs were for 4 cuts of its faces together."]}}